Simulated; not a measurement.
{"formula": "C12H14N2O6P2Zn", "space_group": "P-1", "property": "orbital make-up of the electronic states", "method": {"name": "r²SCAN+rVV10, with Löwdin's projections of the states", "program": "our DFT code", "known_error": "In our tests on 61 crystals, our DFT code and VASP agreed within 0.05 eV on a centre and 1 point on a share nine times in ten, but another choice of orbitals often changes a share by 10 to 60% of itself, and typically moves a centre by 0.1 eV, or by 0.3 for an early metal's d and 0.7 for a metal's p."}, "notes": ["Our DFT code projects the states on free atoms' orbitals, made orthogonal by Löwdin's method, and our own script averages over energy, so counts and shares are approximate.", "A shell's centre is the mean energy of the middle 80% of its filled states, over all its element's atoms, and its marks are the means around their 10% and 90% points. Its count includes its share of the bonds, so a formally empty shell has one too.", "In our tests against measurement (in arXiv:1505.05245 and arXiv:2007.11150), r²SCAN put the d states of Zn and Cd 1.6 to 3.2 eV too high.", "Energies are from the valence-band top, and states are counted down to −12 eV, or −17 for Zn 3d. A shell may have gaps between its marks, so its centre is a mean and needn't be a level. Weight in a distant band can pull a mark far out, and the centre too.", "The shares of the highest filled and the lowest empty state are means over any states that are degenerate with them. Those within 0.3 eV can differ, since a flatter band nearby can outweigh that state.", "The rest of the states lies in shells that aren't named, such as most elements' outer s, or in no orbital, as between the atoms. Most metals' empty p shells aren't projected on, so their neighbours' counts and shares take in part of that weight.", "The remaining notes are on the crystal's structure and ground state.", "The gap in r²SCAN+rVV10 is typically 20 to 30% too narrow, by our tests."], "caution": "Some of these results are doubtful; see the notes after them.", "values": {"filled_shells": {"N 2p": {"electrons_per_atom": 3.6, "centre_eV": -4.18, "lower_mark_eV": -9.5, "upper_mark_eV": -0.7}, "H 1s": {"electrons_per_atom": 0.7, "centre_eV": -5.62, "lower_mark_eV": -10.0, "upper_mark_eV": -2.6}, "Zn 3d": {"electrons_per_atom": 9.9, "centre_eV": -3.76, "lower_mark_eV": -5.3, "upper_mark_eV": -1.7}, "C 2p": {"electrons_per_atom": 2.9, "centre_eV": -4.66, "lower_mark_eV": -9.4, "upper_mark_eV": -1.2}, "P 3p": {"electrons_per_atom": 1.3, "centre_eV": -5.31, "lower_mark_eV": -9.3, "upper_mark_eV": -2.4}, "O 2p": {"electrons_per_atom": 5.1, "centre_eV": -2.9, "lower_mark_eV": -7.2, "upper_mark_eV": -0.8}}, "shares_within_0.3_eV_of_the_valence_band_top_percent": {"C 2p": 36, "O 2p": 30, "N 2p": 16, "Zn 3d": 10, "H 1s": 2, "P 3p": 1, "the rest": 6}, "shares_within_0.3_eV_of_the_conduction_band_bottom_percent": {"C 2p": 70, "N 2p": 25, "the rest": 4}, "shares_of_the_highest_filled_state_percent": {"O 2p": 43, "C 2p": 19, "N 2p": 15, "Zn 3d": 12, "H 1s": 2, "P 3p": 1, "the rest": 7}, "shares_of_the_lowest_empty_state_percent": {"C 2p": 70, "N 2p": 25, "the rest": 4}}, "structure": {"cell": {"a": 5.486, "b": 10.639, "c": 12.299, "alpha": 97.1, "beta": 90.41, "gamma": 103.28}, "sites": [["N", "2i", 0.0223, 0.016, 0.328], ["N", "2i", 0.4047, 0.076, 0.202], ["H", "2i", -0.0185, 0.395, 0.9324], ["H", "2i", 0.0845, 0.7078, 0.2674], ["H", "2i", 0.0974, 0.9264, 0.9523], ["H", "2i", 0.1038, 0.5323, 0.761], ["H", "2i", 0.1594, 0.5962, 0.4298], ["H", "2i", 0.2399, 0.9199, 0.5775], ["H", "2i", 0.2536, 0.4642, 0.4761], ["H", "2i", 0.2302, 0.166, 0.9338], ["H", "2i", 0.2755, 0.3313, 0.6111], ["H", "2i", 0.3483, 0.7794, 0.8638], ["H", "2i", 0.3985, 0.7568, 0.1744], ["H", "2i", 0.3892, 0.4998, 0.8841], ["H", "2i", 0.4427, 0.1437, 0.5294], ["H", "2i", 0.4289, 0.6303, 0.9901], ["Zn", "2i", 0.1992, 0.2034, 0.2892], ["C", "2i", 0.0111, 0.7885, 0.3045], ["C", "2i", 0.1157, 0.9154, 0.2842], ["C", "2i", 0.1378, 0.5345, 0.4958], ["C", "2i", 0.1747, 0.0059, 0.6083], ["C", "2i", 0.1918, 0.2335, 0.6279], ["C", "2i", 0.2591, 0.9661, 0.907], ["C", "2i", 0.2869, 0.1291, 0.5836], ["C", "2i", 0.3325, 0.9494, 0.214], ["C", "2i", 0.3337, 0.0976, 0.8962], ["C", "2i", 0.3971, 0.8827, 0.8569], ["C", "2i", 0.4589, 0.8589, 0.1647], ["C", "2i", 0.4968, 0.4532, 0.0425], ["P", "2i", 0.187, 0.3921, 0.0877], ["P", "2i", 0.2565, 0.6387, 0.6203], ["O", "2i", 0.0201, 0.3306, 0.9793], ["O", "2i", 0.0893, 0.7317, 0.6462], ["O", "2i", 0.0926, 0.5062, 0.1452], ["O", "2i", 0.1857, 0.2808, 0.1516], ["O", "2i", 0.2494, 0.5452, 0.7114], ["O", "2i", 0.47, 0.299, 0.3948]], "relaxed_in": "r²SCAN+rVV10", "starting_structure": "a measured one from the Crystallography Open Database"}, "ground_state": {"method": "r²SCAN+rVV10", "program": "our DFT code", "energy_above_hull_meV_per_atom": 140, "magnetic_order": "none"}, "notes_on_the_results": {"notes": ["What a shell has below the lowest energy that is counted, as in the 2s bands of N, O and F, is left out, so its count can be short. That limit may run through a band here, so the marks and centres of H 1s may depend on it."]}, "run_times": {"this_property": ["Our DFT code, r²SCAN+rVV10 single point with density of states (74 atoms, 45 k-points, 330-point k-mesh for the density of states): 4.3 min on 16 vCPUs (AMD EPYC)."]}}